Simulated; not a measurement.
{"formula": "YRu2Sb2", "space_group": "I4/mmm", "property": "optical response and colour of a metal", "method": {"name": "r²SCAN", "program": "dft", "known_error": "In our tests on 21 metals, its reflectance near 633 nm missed the measured one by 4 percentage points in the median, but by 19 to 28 in copper, TiN and AuAl₂, and in an earlier test by 38 in VN."}, "notes": ["The spectrum is that of independent particles, without local fields or spin–orbit coupling. The free electrons' damping isn't calculated, but taken as 0.1 eV. The transitions between bands are smeared by 0.1 eV, and their lifetimes, which would smooth peaks and dips, are left out.", "A reflectance is a flat surface's at normal incidence, and the colour is that of its mirror reflection in daylight. They and ε are means over polarisations. The film is free-standing and has that mean ε, and the sunlight is AM1.5G. The sphere is far smaller than the wavelength, and a value for a range is a mean over photon energy.", "The lowest plasmon is taken as the first energy at which ε₁ rises through zero with an ε₂ under 2, or under 5 if that zero is sharp. The strongest peak of energy loss can lie far higher. Over 8 eV ε₁ often grazes zero, so the plasmon can be many eV wide, and another zero could have counted. Its energy hasn't been tested against measurement."], "values": {"unscreened_plasma_energy_of_free_electrons_eV": 3.77, "least_unscreened_plasma_energy_over_polarisations_eV": 3.05, "polarisation_of_plasmon_and_onset": "along c", "lowest_plasmon_eV": 16.98, "interband_onset_eV": null, "reflectance_percent": {"450 nm": 38, "550 nm": 44, "633 nm": 45, "650 nm": 45}, "permittivity_at_633_nm": {"ε1": 4.9, "ε2": 17}, "interband_ε2": {"0.5 eV": 29, "0.75 eV": 27, "1 eV": 20, "1.25 eV": 14, "1.5 eV": 16, "2 eV": 17, "3 eV": 10, "5 eV": 7.6}, "colour_CIELAB": {"L*": 72, "a*": 1, "b*": 5, "C*": 5}, "sunlight_absorbed_by_an_opaque_piece_percent": 50, "daylight_through_a_10_nm_film_percent": 31, "width_of_hyperbolic_range_eV": 0.0, "absorption_of_a_small_sphere_in_water_um2_per_um3": {"400 to 700 nm": 15, "700 to 1350 nm": 7.0}, "mean_interband_ε2_from_800_to_2500_nm": 21}, "structure": {"cell": {"a": 4.389, "c": 10.887}, "sites": [["Y", "2a", 0, 0, 0], ["Ru", "4d", 0, 0.5, 0.25], ["Sb", "4e", 0, 0, 0.3702]], "relaxed_in": "r²SCAN", "starting_structure": "a guess, made by putting other elements into a known structure and scaling its cell"}, "ground_state": {"method": "r²SCAN", "program": "dft", "energy_above_hull_meV_per_atom": 180, "magnetic_order": "none"}, "notes_on_the_results": {"notes": ["The free electrons' plasma energy is 3.77 eV (3.1 across c and 4.9 along c). The plasmon is given for light polarised along c, where the crystal conducts best. That polarisation's ε₁ first rises through zero at 1.89 eV, but with an ε₂ of 6.4 that is too damped to count as a plasmon. The lowest zero that is sharp, or has little loss, is the plasmon at 16.98 eV.", "Up to 8 eV, the mean ε₂ of the transitions between bands has local peaks of 14 at 3.6 eV and 10 at 6.5 eV. For light polarised along c, the ε₂ of the transitions between bands is already over 1 at 0.3 eV, the lowest energy that is looked at, so no onset is given. A clear window, in which it stays under 1 just above the plasmon, is looked for only where the plasmon lies under 5 eV.", "At 633 nm, by axis, ε is 6.7 + 23i across c and 1.3 + 6.1i along c. Depending on the polarisation, it reflects 52% across c and 30% along c, a contrast of 22 points.", "The absorption of a small sphere of it in water has no strong, clear peak between 0.5 and 5 eV, but rises to 44 μm² per μm³ by 5 eV. The sphere's plasmon needs ε₁ near −3.5 and a small ε₂.", "From 0.56 eV to 1.89 eV, ε₁ is negative for one polarisation and positive for another, and that is the widest of several such stretches. But to count as hyperbolic it has to be larger in size than ε₂ in both, and no such range is 0.05 eV wide. Within that stretch it comes nearest at 1.32 eV, where ε is 13 + 18i across c and −10 + 9.5i along c."]}, "run_times": {"this_property": ["r²SCAN single point with independent-particle optics (5 atoms, 576 k-points, 83 bands, k·p interpolation between the k-points): 38 s on 4 vCPUs (AMD EPYC)."]}}